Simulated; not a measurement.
{"formula": "BeSO4", "space_group": "I-4", "property": "relaxed structure and ground state", "method": {"name": "r²SCAN+D3", "program": "dft", "in_general": "The crystal is relaxed with density functional theory in a plane-wave PAW code, using r²SCAN+D3, with spin. That is r²SCAN, a meta-GGA functional, with the D3(BJ) correction for dispersion forces. DFT starts from a learned potential's guess (PET-MAD or PET-OMat) where that lies near the starting structure, and from the starting structure too where the guess goes far. A few collinear magnetic orders are tried wherever a moment survives, and the relaxation keeps the starting symmetry unless such an order lowers it. All this is at 0 K, for perfectly ordered crystals, without zero-point energy, spin–orbit coupling or a Hubbard U. D3 adds an attraction between pairs of atoms, whose strength goes by their elements and their numbers of neighbours. It is used with Becke–Johnson damping and without its three-body term. D4 has one, but its pair terms differ too, since they depend on charges and have other fitted numbers. In the binding between layers, chains or molecules, that difference outweighed the triples in about half of 38 crystals that we compared. For some elements the pairs' strength can change abruptly with the number of neighbours, which put steps of up to 75 meV per atom in the energies of their measured crystals as we scaled the cells. Such steps turned up with Cr, Mn, Fe, Co, Ni, Ge, Mo, Tc, Ru, Pd, In, Sn, W, Re, Tl and Pb, though seldom with some of them."}, "structure": {"cell": {"a": 4.435, "c": 6.908}, "sites": [["Be", "2a", 0, 0, 0], ["S", "2c", 0, 0.5, 0.25], ["O", "8g", 0.1439, 0.2665, 0.13]], "relaxed_in": "r²SCAN+D3", "starting_structure": "a measured one from the Crystallography Open Database", "before_relaxation": {"space_group": "I-4", "cell": {"a": 4.49, "c": 6.9}, "sites": [["Be", "2a", 0, 0, 0], ["S", "2c", 0, 0.5, 0.25], ["O", "8g", 0.128, 0.266, 0.12]]}}, "values": {"volume_Å3_per_atom": 11.33, "density_g_per_cm3": 2.57, "formation_energy_eV_per_atom": -1.993, "band_gap_eV": 7.96, "least_direct_gap_eV": 8.22, "magnetic_order": "none"}, "measured": ["Measured at an unlisted temperature: a = 4.490 Å and c = 6.900 Å (Tschermaks Mineralogische und Petrographische Mitteilungen 5, 227, 1955; COD 1528540). The relaxed volume is 2.3% smaller. In the measured cell, the relaxed fractional coordinates put every atom within 0.10 Å of its measured place. One Be atom's 4 nearest O in the measured crystal lie at a mean of 1.56 Å, and in the relaxed one the same atoms lie at a mean of 1.62 Å. Either the calculation or the measurement may be at fault, since published coordinates are often much less sure than the cell."], "notes_on_the_results": {"notes": ["Relaxed BeSO₄: space group I-4, 6 atoms in the primitive cell, 11.33 Å³ per atom, 2.57 g/cm³", "Neighbours: Be has 4 O at 1.62 Å [BeO₄ tetrahedron]. S has 4 O at 1.47 Å. O has 1 S at 1.47 Å and 1 Be at 1.62 Å.", "Formation energy: −1.993 eV per atom, from hcp Be (space group P6_3/mmc), orthorhombic S₈ (space group Fddd) and O₂ molecules.", "Magnetism: no moments survive from a start with parallel spins.", "Band gap (r²SCAN+D3): 7.96 eV, indirect, from the zone-boundary point k = (0.5, 0, 0.5) to Γ. The least direct gap is 8.22 eV, at Γ. Here k is in the reciprocal axes of the conventional cell."]}, "run_times": {"this_calculation": ["r²SCAN+D3 single point, 2 runs (6 atoms): 4 s (5×5×5 k-mesh, spin-polarised) and 5 s (576 k-points) on 4 vCPUs (AMD EPYC).", "r²SCAN+D3 relaxation (6 atoms, 5×5×5 k-mesh, 10 steps): 5 s on 4 vCPUs (AMD EPYC).", "r²SCAN+D3 single point with band energies, 3 runs (6 atoms, 5×5×5 k-mesh): from 3 s (bands at 15 k-points) to 6 s (bands at 126 k-points) on 4 vCPUs (AMD EPYC), summing to 13 s.", "s-dftd3, D3 dispersion energies at several volumes (6 atoms): 1 s on 4 vCPUs (AMD EPYC).", "Together these used 1.9 vCPU-minutes."]}}